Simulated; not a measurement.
{"formula": "BiTeI", "space_group": "P3m1", "property": "an insulator's quasiparticle gap, as photoemission measures it", "method": {"name": "G₀W₀, starting from the crystal as relaxed in r²SCAN+rVV10", "program": "dft", "settings": {"start": "r²SCAN"}, "as_run": ["G₀W₀ from r²SCAN, by the DFT code, on the structure that r²SCAN+rVV10 relaxed in the DFT code, with the screening's full dependence on frequency and without spin–orbit coupling or phonons."], "by_quantity": ["band gap, least direct gap: G₀W₀ from r²SCAN"], "in_general": "One step of many-body perturbation theory corrects a starting functional's band edges for screened exchange and correlation. Excitons, phonons and spin–orbit coupling, which usually lower absorption edges, are left out. Started from r²SCAN it averaged 0.1 eV above 24 simple solids' measured gaps, and started from HSE06 0.3, scattering by 0.2. From r²SCAN, shallow filled d levels left gaps too narrow, by 1.4 eV in CuCl and 0.5 in ZnO, probably partly because our basis is incomplete. The DFT code calculates the quasiparticle levels. Our own scripts extrapolate them in plane waves and k-points, interpolate the corrections onto the crystal's denser bands, and for heavy atoms may estimate spin–orbit coupling from its effect in r²SCAN.", "caveats": ["It is sometimes given in P3, a subgroup of this structure's P3m1."]}, "notes": ["G₀W₀ from r²SCAN, by the DFT code, on the structure that r²SCAN+rVV10 relaxed in the DFT code, with the screening's full dependence on frequency and without spin–orbit coupling or phonons."], "caution": "Some of these results are doubtful; see the notes after them.", "structure": {"cell": {"a": 4.357, "c": 7.012}, "sites": [["Bi", "1a", 0, 0, 0], ["Te", "1b", "1/3", "2/3", 0.2426], ["I", "1c", "2/3", "1/3", 0.7005]], "relaxed_in": "r²SCAN+rVV10", "starting_structure": "a calculated one from the Materials Project"}, "values": {"band_gap_by_G₀W₀_from_r²SCAN_in_eV": 1.85, "least_direct_gap_by_G₀W₀_from_r²SCAN_in_eV": 1.89, "excess_of_the_least_direct_gap_over_the_band_gap_by_G₀W₀_from_r²SCAN_in_eV": 0.04}, "notes_on_the_results": {"notes": ["Band gap by G₀W₀: 1.85 eV, indirect, from a point near k = (0.04, 0.02, 0.48) to A. At their nearest, the two edges' k-points lie 0.10 Å⁻¹ apart. The least direct gap is 1.89 eV, at A. Here k is in the reciprocal axes of the conventional cell.", "In r²SCAN without rVV10, G₀W₀'s two edge states lie 1.49 eV apart. With bare exact exchange in place of r²SCAN's exchange and correlation they would lie 5.6 eV apart, so screening takes back 3.7 eV. The quasiparticles' weights Z are 0.77 at the top and 0.78 at the bottom.", "Convergence: 144 k-points, with the screening and the empty bands cut off at 100 eV, give an unconverged 1.80 eV. Extrapolating the mesh, from 72 and 144 points, changes that by +0.01 eV. Extrapolating the basis, by runs with harder PAW files and cutoffs of up to 260 eV on a coarser mesh, and by a remainder that is fitted to higher cutoffs in small cells, changes it by +0.05 eV. An edge lies between the mesh's points, where the correction is interpolated. The numerical error is about ±0.05 eV, mostly from the basis.", "Spin–orbit coupling narrows r²SCAN's gap by 1.14 eV, and with its effect on each edge G₀W₀ would give about 0.72 eV."], "on_the_method": {"caveats": ["An edge lies between the mesh's points, where the correction is interpolated. The numerical error is about ±0.05 eV, mostly from the basis."], "uncertainty_of_the_calculation": {"band gap": "0.05 eV"}}}, "run_times": {"this_calculation": ["G₀W₀@r²SCAN quasiparticle energies with their ground state, 5 runs (3 atoms): from 27 s (2×2×2 k-mesh, 286 bands, 100 eV screening cutoff) to 8.0 min (72 k-points, 286 bands, 100 eV screening cutoff) on 4 vCPUs (Intel Xeon), summing to 19 min.", "G₀W₀@r²SCAN quasiparticle energies with their ground state (3 atoms, 144 k-points, 286 bands, 100 eV screening cutoff): 7.2 min on 16 vCPUs (Intel Xeon).", "r²SCAN+rVV10 single point with band energies, 2 runs (3 atoms, 108 k-points): 7 s (bands at 3 k-points) and 18 s (bands at 26 k-points) on 4 vCPUs (Intel Xeon).", "r²SCAN single point, 2 runs (3 atoms): 6 s (108 k-points) and 10 s (450 k-points) on 4 vCPUs (Intel Xeon).", "r²SCAN single point with band energies, 8 runs (3 atoms, 108 k-points): from 6 s (bands at 3 k-points) to 16 s (bands at 10 k-points) on 4 vCPUs (Intel Xeon), summing to 84 s.", "r²SCAN+SOC single point with band energies (3 atoms, 108 k-points, with a search for the band edges over many further k-points): 1.8 min on 16 vCPUs (Intel Xeon).", "r²SCAN+SOC single point with band energies (3 atoms, 108 k-points, bands at 8 k-points): 44 s on 4 vCPUs (Intel Xeon).", "Together these used 3.9 vCPU-hours."]}}